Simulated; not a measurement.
{"formula": "Sr2RhPdSn4", "space_group": "Amm2", "property": "relaxed structure and formation energy", "method": {"name": "r²SCAN", "program": "dft", "known_error": "On alloys and other crystals with few anions or none in our tests, it missed measured formation enthalpies by 0.05 eV per atom and volumes by 1.5% on average. Its competing phases and elements may have used one too. Put on one zero, their energies agreed within 0.13 meV per atom in nine of ten, but about one magnetic run in fifty ended in another state."}, "notes": ["A learned potential took the relaxation's first steps, and DFT finished it. No distortion of lower symmetry was looked for, except any that an order of spins or orbitals brings, so the crystal may be unstable against one.", "The values with spin–orbit coupling rest on a further run, with no atom moved. All the others leave it out.", "The hull is built from a list of measured and predicted phases of these elements, in the same method. Most of those were relaxed by a learned potential and then loosely by DFT, which in a few left the potential's cell as it was.", "In our tests the cohesive energies of 22 transition metals missed by 0.4 eV per atom on average, and a compound carries its elements' errors in proportion.", "The states at the Fermi level are averaged over about 0.1 eV.", "A label such as Sr1 counts that element's sites, in the structure's order.", "Our list of phases has no other structure of this formula, so none was compared.", "r²SCAN puts grey tin, the reference for Sn, about 0.1 eV per atom too far below white tin, the metal (against the real difference in Mehl et al., arXiv:2010.07168). So a metal's formation energy can be about 0.1 eV too high for each Sn atom, as our fit to measured intermetallics also finds, with a wide scatter. That changes its energy above the hull only where elemental Sn is a competing phase."], "values": {"formation_energy_eV_per_atom": -0.695, "energy_above_hull_meV_per_atom": 5, "cohesive_energy_eV_per_atom": 3.97, "band_gap_eV": 0.0, "states_at_fermi_level_per_eV_per_atom": 0.39, "unenhanced_sommerfeld_coefficient_mJ_per_K2_per_mol_of_atoms": 0.91, "density_g_per_cm3": 7.15, "volume_Å3_per_atom": 24.97, "magnetic_order": "none", "formation_energy_with_spin_orbit_eV_per_atom": -0.693, "band_gap_with_spin_orbit_eV": 0.0, "states_at_fermi_level_with_spin_orbit_per_eV_per_atom": 0.39, "dimensions_of_bonding": 3, "is_polar": true, "nearest_neighbours_Å": {"Rh–Sn": 2.75, "Pd–Sn": 2.78, "Sr–Rh": 3.22, "Sr–Pd": 3.24}, "neighbours": {"Sr1": "3 Rh (1 at 3.22 and 2 at 3.49 Å), 10 Sn (4 at 3.37, 4 at 3.69 and 2 at 3.71 Å) and 2 Sr at 4.07 Å", "Sr2": "3 Pd (1 at 3.24 and 2 at 3.48 Å), 10 Sn (4 at 3.40, 4 at 3.71 and 2 at 3.72 Å) and 2 Sr at 4.07 Å", "Rh": "6 Sn at 2.75 Å and 3 Sr (1 at 3.22 and 2 at 3.49 Å)", "Pd": "6 Sn (4 at 2.78 and 2 at 2.79 Å) and 3 Sr (1 at 3.24 and 2 at 3.48 Å)", "Sn1": "2 Rh at 2.75 Å, 1 Pd at 2.79 Å, 3 Sn (1 at 3.01 and 2 at 3.21 Å) and 5 Sr (2 at 3.40, 2 at 3.69 and 1 at 3.71 Å)", "Sn2": "1 Rh at 2.75 Å, 2 Pd at 2.78 Å, 3 Sn (1 at 3.12 and 2 at 3.21 Å) and 5 Sr (2 at 3.37, 2 at 3.71 and 1 at 3.72 Å)"}, "lowest_mixture_of_other_formulas": [{"formula": "SrPdSn2", "space_group": "Cmcm", "share_of_atoms": 0.5, "formation_energy_eV_per_atom": -0.716, "structure_is_by_analogy": true}, {"formula": "SrRhSn2", "space_group": "Cmcm", "share_of_atoms": 0.5, "formation_energy_eV_per_atom": -0.685, "structure_is_by_analogy": true}], "energy_above_that_mixture_meV_per_atom": 5}, "structure": {"cell": {"a": 7.659, "b": 4.397, "c": 11.861}, "sites": [["Sr", "2a", 0, 0, 0], ["Sr", "2b", 0.5, 0, 0.1171], ["Rh", "2a", 0, 0, 0.2711], ["Pd", "2b", 0.5, 0, 0.8443], ["Sn", "4c", 0.1967, 0, 0.7146], ["Sn", "4c", 0.2966, 0, 0.4015]], "relaxed_in": "r²SCAN", "before_relaxation": {"source": "a calculated one from the Open Quantum Materials Database", "space_group": "Amm2", "cell": {"a": 7.689, "b": 4.459, "c": 11.717}, "sites": [["Sr", "2a", 0, 0, 0], ["Sr", "2b", 0.5, 0, 0.1252], ["Rh", "2a", 0, 0, 0.273], ["Pd", "2b", 0.5, 0, 0.8507], ["Sn", "4c", 0.1972, 0, 0.7142], ["Sn", "4c", 0.2962, 0, 0.4095]]}}, "notes_on_the_results": {"notes": ["The formation energy is relative to fcc Sr (ferromagnetic in r²SCAN, unlike the real metal; the moments lower that metal by about 8 meV per Sr atom), fcc Rh, fcc Pd (ferromagnetic in r²SCAN, unlike the real metal; the moments lower that metal by about 10 meV per Pd atom) and grey Sn.", "No lower state came from starting with parallel or opposed spins."]}, "run_times": {"relaxation_and_ground_state": ["The learned potential PET-MAD, first guess at the structure, which DFT may not use (8 atoms): 11 s on 4 vCPUs (Intel Xeon).", "r²SCAN single point, 6 runs (8 atoms): from 12 s (162 k-points, light settings) to 38 s (540 k-points) on 4 vCPUs (AMD EPYC), summing to 2.5 min.", "r²SCAN single point, 4 runs (16 atoms, 96 k-points, spin-polarised, light settings): 22 to 30 s each on 16 vCPUs (AMD EPYC), summing to 97 s.", "r²SCAN relaxation, 2 runs (8 atoms): 17 s (240 k-points, 6 steps) and 22 s (540 k-points, 5 steps) on 16 vCPUs (AMD EPYC).", "r²SCAN single point with band energies (8 atoms, 240 k-points, bands at 208 k-points): 18 s on 16 vCPUs (AMD EPYC).", "r²SCAN single point with density of states (8 atoms, 96 k-points, 768-point k-mesh for the density of states): 28 s on 4 vCPUs (AMD EPYC).", "r²SCAN+SOC single point with density of states (8 atoms, 96 k-points, 768-point k-mesh for the density of states): 47 s on 16 vCPUs (AMD EPYC).", "Together these used 66 vCPU-minutes."]}}